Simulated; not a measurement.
{"what": "The least recoil energy that knocks OH off a surface, as in sputtering and in the ion step of plasma atomic layer etching", "surface": "GaAs(110), with one OH on each top Ga and one H on each top As", "kick": "It's given to the group OH, led by its O, along the outward normal. All its atoms get the same velocity, whereas a real collision usually hits one. Of a recoil of the O alone, only 94% would be the motion of the group as a whole, so its threshold could be quite different.", "series": "Other records change the material, its ending, the modifier, its coverage, the kicked atoms or the angle.", "method": "Born–Oppenheimer molecular dynamics in plane-wave PAW DFT, with r²SCAN in VASP, a cutoff of 400 eV and no dipole correction. It has a shifted 2×2 mesh, Gaussian smearing of 0.08 eV, whose free energy it follows, and the PAW files As, Ga_d, H and O.", "search": "The kicked atoms are given one common velocity, and the rest start still, at 0 K. Velocity Verlet moves them on VASP's forces, with no thermostat and a time step that keeps each move under about 0.1 Å. As bonds stretch, the electrons are solved again from spin-polarised starts, and a lower state is taken. A trial near the threshold then goes back to about where that state became the lower. The energy that it still gains is added to the outward motion of the kicked atoms and their ligands. A trial ends once the leading atom has turned back, or has come clear, with whatever it carries, by 2.5 Å more than the covalent radii's sum and at least 4 Å, or by 0.8 Å less once it's over the whole slab and pulled by under 0.2 eV/Å. One that does neither in 1.6 ps or 700 steps, or that nears the slab's next image, counts as not leaving. One that is clear counts as leaving if it has energy to spare. That is its kinetic energy along the normal, less the binding that remains and the numerical drift of the total energy, of which a hot molecule, or one with atoms that weren't kicked, is charged only its rise's share. The binding comes from the slab and the fragment calculated apart, each neutral and as it stands. Kicks are tried until one that takes it off and one that doesn't lie within 6%. That assumes that a stronger kick never does less, which can fail where the atom runs into others or can take them with it. Where that seemed likely, a weaker kick was tried too.", "limits": "This is one site and one direction, and counts only the first flight. What leaves is taken to be neutral, and the electrons stay in their lowest state that was found. Their total spin is free to change, which a real flight may be too quick for, and would then cost more. There are no vibrations, which would spread the threshold, and no spin–orbit coupling, which would lower it for a heavy open-shell atom. It isn't the ion energy at which sputtering begins, since an ion passes on only part of its energy, and that has to be turned outwards.", "check_against_measurements": "Three thresholds in r²SCAN were checked against electron-beam damage. A threshold's largest part is the energy to free an atom, which was checked by 24 elements' cohesive energies, without zero-point or spin–orbit terms. In r²SCAN those are a mean of 0.36 eV (6%) off, and the differences between elements 0.51 eV (25%), of which 94% have the right sign. The three thresholds meet the marks that were set beforehand, and those differences miss theirs, of 20%. Neither check has a surface of this sort, so it's unchecked.", "slab": "Ga₃₀As₃₀H₂₄O₁₂, over 135 Å². The slab was cut from the bulk crystal, with 5 atomic layers and the same ending on its back. That and the lowest 2 atomic layers are held. The best arrangements from annealing with the learned potential PET-MAD-S were at most 0.01 eV lower in DFT. Its lattice is r²SCAN+rVV10's, from our DFT code. Its free atoms were relaxed in r²SCAN in VASP, to a largest force of 0.04 eV/Å.", "threshold_in_r²SCAN": {"eV": 4.64, "between_eV": [4.496, 4.743], "found": "where the spare energy vanishes, by interpolation", "the_O_leaves_just_above_it_as": "OH", "ratio_to_the_frozen_removal_energy": 1.1}, "the_kicked_atoms": {"about": "In r²SCAN, before the kick. Bonds are judged by distance, up to 1.25 times the covalent radii's sum, but none is counted between a compound's cations, and only one for an H on a non-metal. Bader's charges scatter by about 0.1 e between like atoms.", "kicked_mass_Da": 17.0, "depth_of_the_O_under_the_highest_atom_Å": 0.49, "bonds_to_the_rest_Å": {"O–Ga": [1.82]}, "bonds_within_the_group_Å": {"O–H": [0.97]}, "Bader_charges_e": {"the_kicked_O": -1.26, "the_whole_group": -0.64, "mean_of_the_atoms_that_hold_it": {"Ga": 1.09}}, "the_slab's_gap_on_these_k_points_eV": 2.63}, "frozen_removal_energy": {"about": "The energy to take the kicked atoms far away with every atom frozen, theirs and the slab's, as single points on the r²SCAN structure. The slab and the free atoms are each neutral, and each the lowest that a few starting spins led to. The other methods start from r²SCAN's electronic states, and only rVV10 has long-range dispersion. Nothing relaxes, so it's more than a desorption energy.", "eV": {"r²SCAN": 4.22, "r²SCAN+rVV10": 4.3, "PBEsol": 4.56, "RPBE": 3.96, "HSE06": 4.19}, "the_methods": "agree that it costs energy", "spread_eV": 0.6, "spread_%_of_r²SCAN's": 14.3, "moments_in_r²SCAN_μB": {"free OH": 1, "the slab that is left": 1.0}}, "trials_in_r²SCAN": [{"kick_eV": 4.496, "outcome": "OH comes clear, but would fall back", "after_fs": 110, "steps_calculated": 82, "highest_rise_of_the_group's_centre_Å": 3.04, "kinetic_energy_along_the_normal_eV": 0.09, "binding_that_remains_eV": 0.16, "spare_eV": -0.17, "gained_by_changes_of_spin_state_eV": 0.02, "drift_of_the_total_energy_%_of_the_kick": 2.2}, {"kick_eV": 4.743, "outcome": "OH leaves", "after_fs": 84, "steps_calculated": 63, "highest_rise_of_the_group's_centre_Å": 3.07, "kinetic_energy_along_the_normal_eV": 0.38, "binding_that_remains_eV": 0.17, "spare_eV": 0.12, "gained_by_changes_of_spin_state_eV": 0.04, "drift_of_the_total_energy_%_of_the_kick": 1.9}, {"kick_eV": 6.211, "outcome": "OH leaves", "after_fs": 50, "steps_calculated": 40, "highest_rise_of_the_group's_centre_Å": 2.95, "kinetic_energy_along_the_normal_eV": 2.01, "binding_that_remains_eV": 0.19, "spare_eV": 1.75, "gained_by_changes_of_spin_state_eV": 0.02, "drift_of_the_total_energy_%_of_the_kick": 1.2}], "the_slowest_flight_that_left": {"about": "In r²SCAN, after the kick of 4.743 eV. The rise, the kinetic energy and the pull are along the normal, for the centre of mass of the kicked atoms with any ligands that hung on them, less any that have broken away. Their moment is that within the PAW spheres, which hold only part of it.", "columns": ["fs", "rise_Å", "kinetic_energy_eV", "the_cell's_potential_energy_eV", "pull_back_eV_per_Å", "moment_μB"], "rows": [[7.62, 0.53, 3.7, 1.03, 2.86, 0.0], [16.37, 1.04, 2.34, 2.23, 2.42, 0.0], [26.87, 1.51, 1.35, 3.13, 1.79, 0.0], [41.87, 2.03, 0.83, 3.61, 0.74, 0.55], [59.87, 2.53, 0.54, 3.93, 0.46, 0.62], [80.87, 3.0, 0.39, 4.14, 0.22, 0.67]], "hardest_pull_eV_per_Å": 2.86, "at_a_rise_of_Å": 0.53, "as_OH_comes_clear": {"angle_from_the_normal_deg": 34, "kinetic_energy_of_its_sideways_motion_eV": 0.17, "kinetic_energy_of_its_rotation_and_vibration_eV": 0.01, "kinetic_energy_of_the_slab_eV": 0.12, "largest_move_of_an_atom_of_the_slab_Å": 0.75}}, "tests_of_the_method": {"The frozen removal energy in r²SCAN on a Γ-centred 3×3 mesh": {"eV": 4.22, "difference_eV": 0.0, "difference_%": -0.1}, "The frozen removal energy in r²SCAN with harder or semicore PAW files at 600 eV": {"eV": 4.2, "difference_eV": -0.02, "difference_%": -0.5}}, "structure": {"about": "In Å, with atoms counted from 0.", "cell": [[11.98, 0.0, 0.0], [0.0, 11.295, 0.0], [0.0, 0.0, 26.0]], "symbols": ["Ga", "Ga", "Ga", "Ga", "Ga", "Ga", "As", "As", "As", "As", "As", "As", "Ga", "Ga", "Ga", "Ga", "Ga", "Ga", "As", "As", "As", "As", "As", "As", "Ga", "Ga", "Ga", "Ga", "Ga", "Ga", "As", "As", "As", "As", "As", "As", "Ga", "Ga", "Ga", "Ga", "Ga", "Ga", "As", "As", "As", "As", "As", "As", "Ga", "Ga", "Ga", "Ga", "Ga", "Ga", "As", "As", "As", "As", "As", "As", "O", "H", "O", "H", "O", "H", "O", "H", "O", "H", "O", "H", "H", "H", "H", "H", "H", "H", "O", "H", "O", "H", "O", "H", "O", "H", "O", "H", "O", "H", "H", "H", "H", "H", "H", "H"], "positions": [[7.994, 11.256, 3.94], [7.993, 5.608, 3.94], [0.006, 11.257, 3.94], [0.007, 5.608, 3.942], [3.999, 11.257, 3.94], [4.0, 5.609, 3.94], [9.991, 1.36, 4.066], [9.991, 7.006, 4.065], [2.003, 1.36, 4.065], [2.004, 7.007, 4.065], [5.998, 1.359, 4.064], [5.997, 7.007, 4.065], [9.982, 2.848, 6.015], [9.983, 8.494, 6.014], [1.995, 2.848, 6.015], [1.995, 8.494, 6.015], [5.989, 2.847, 6.014], [5.989, 8.495, 6.014], [0.0, 4.254, 5.992], [-0.001, 9.901, 5.988], [3.993, 4.253, 5.988], [3.993, 9.901, 5.988], [7.986, 4.253, 5.988], [7.987, 9.9, 5.988], [0.0, 5.642, 8.012], [0.0, -0.006, 8.01], [3.993, 5.641, 8.01], [3.993, -0.006, 8.01], [7.986, 5.641, 8.01], [7.987, -0.007, 8.01], [1.997, 7.058, 7.994], [1.997, 1.411, 7.994], [5.99, 7.059, 7.994], [5.99, 1.411, 7.994], [9.983, 7.058, 7.994], [9.984, 1.41, 7.994], [1.998, 8.486, 9.972], [1.997, 2.838, 9.972], [5.991, 8.487, 9.972], [5.99, 2.838, 9.972], [9.984, 8.486, 9.972], [9.984, 2.838, 9.972], [3.994, 9.9, 10.023], [3.994, 4.252, 10.023], [7.988, 9.9, 10.023], [7.988, 4.251, 10.022], [0.001, 9.899, 10.022], [0.001, 4.252, 10.024], [3.997, 11.268, 12.081], [3.997, 5.62, 12.08], [7.99, 11.267, 12.08], [7.99, 5.618, 12.078], [0.003, 11.265, 12.079], [0.004, 5.618, 12.081], [5.996, 1.364, 11.939], [5.996, 7.011, 11.938], [9.989, 1.363, 11.938], [9.989, 7.01, 11.939], [2.002, 1.363, 11.939], [2.002, 7.012, 11.939], [3.87, 10.172, 13.53], [4.706, 10.087, 14.008], [3.868, 4.524, 13.529], [4.701, 4.445, 14.012], [7.857, 10.17, 13.528], [8.69, 10.083, 14.009], [7.857, 4.521, 13.526], [8.688, 4.442, 14.014], [11.852, 10.165, 13.525], [0.7, 10.095, 14.018], [11.857, 4.522, 13.529], [0.709, 4.449, 14.017], [6.024, 2.278, 13.136], [6.024, 7.923, 13.136], [10.017, 2.275, 13.136], [10.015, 7.921, 13.137], [2.026, 2.276, 13.137], [2.028, 7.924, 13.136], [7.857, 10.155, 2.505], [8.676, 10.107, 2.001], [7.853, 4.507, 2.505], [8.671, 4.458, 2.0], [11.848, 10.156, 2.504], [0.688, 10.106, 2.002], [11.853, 4.505, 2.507], [0.693, 4.458, 2.005], [3.858, 10.156, 2.504], [4.677, 10.106, 2.0], [3.862, 4.509, 2.504], [4.682, 4.457, 2.003], [10.014, 2.266, 2.864], [10.016, 7.911, 2.863], [2.028, 2.266, 2.864], [2.027, 7.912, 2.863], [6.022, 2.264, 2.863], [6.022, 7.912, 2.863]], "held_atoms": [0, 1, 2, 3, 4, 5, 6, 7, 8, 9, 10, 11, 12, 13, 14, 15, 16, 17, 18, 19, 20, 21, 22, 23, 78, 79, 80, 81, 82, 83, 84, 85, 86, 87, 88, 89, 90, 91, 92, 93, 94, 95], "kicked_atoms": [60, 61], "direction_of_the_kick": [0, 0, 1], "moves_of_over_0.2_Å_by_the_end_of_the_trial_at_4.743_eV": {"Ga 48": [0.0, -0.12, 0.38], "O 60": [-0.11, 0.98, 3.07], "H 61": [-0.06, 0.95, 2.98], "H 69": [-0.52, 0.42, 0.33]}}, "run_times": ["r²SCAN relaxation in VASP (96 atoms): 1,461 s on 32 vCPUs (AMD EPYC).", "single point in VASP (r²SCAN), 9 runs (94 to 96 atoms): 416 to 1,241 s each on 32 vCPUs (AMD EPYC, Intel Xeon).", "single points of a free atom or molecule in VASP, in several spin states (r²SCAN), 5 runs (2 atoms): 36 to 63 s each on 16 vCPUs (AMD EPYC).", "a leg of a r²SCAN trajectory in VASP, 11 runs (96 atoms): 1,546 to 5,995 s each on 32 vCPUs (AMD EPYC, Intel Xeon).", "single points in VASP (r²SCAN, r²SCAN+rVV10, PBEsol, RPBE), 2 runs (94 to 96 atoms): 545 to 1,134 s each on 32 vCPUs (AMD EPYC, Intel Xeon).", "single points of a free atom or molecule in VASP, in several spin states (r²SCAN, r²SCAN+rVV10, PBEsol, RPBE) (2 atoms): 101 s on 16 vCPUs (AMD EPYC).", "r²SCAN single point in VASP, with Bader's charges by critic2 (96 atoms): 241 s on 32 vCPUs (AMD EPYC).", "single points in VASP (r²SCAN, HSE06), 2 runs (94 to 96 atoms): 4,390 to 6,665 s each on 32 vCPUs (AMD EPYC, Intel Xeon).", "single points of a free atom or molecule in VASP, in several spin states (r²SCAN, HSE06) (2 atoms): 46 s on 16 vCPUs (AMD EPYC)."]}